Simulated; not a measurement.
{"formula": "AgAuIn2S4", "space_group": "I-42m", "property": "spin–orbit splittings at the band edges", "method": {"name": "r²SCAN with spin–orbit coupling", "program": "dft", "known_error": "In our tests on 11 semiconductors with no atom heavier than tellurium, r²SCAN's split-off energies were typically 5% under the measured ones (in Carrier and Wei, arXiv:cond-mat/0403409), while its gaps are usually too narrow, and its spin splittings have had only one test against measurement (Sakano et al., arXiv:1205.3005)."}, "notes": ["The bands, and so the gap, were made self-consistent with spin–orbit coupling, with no atom moved.", "Coordinates of k are in the reciprocal axes of the conventional cell.", "The remaining notes are on the crystal's structure and ground state.", "The ground state's two gaps alone don't show whether spin–orbit coupling has inverted the bands.", "r²SCAN+rVV10 puts Cu's and Ag's filled d levels too high, so such a compound's gap is typically 0.6 to 1.1 eV too narrow, and can close."], "caution": "Some of these results are doubtful; see the notes after them.", "values": {"r²SCAN_gap_without_the_coupling_eV": 0.17, "r²SCAN_gap_with_the_coupling_eV": 0.09, "valence_top_at": "Γ", "conduction_bottom_at": "near k = (0.01, 0, 0)", "valence_spin_splitting_meV": 2, "valence_spin_splitting_coefficient_α_eV_Å": 0.28, "conduction_spin_splitting_meV": 21, "conduction_spin_splitting_coefficient_α_eV_Å": 1.5}, "structure": {"cell": {"a": 5.677, "c": 11.906}, "sites": [["Ag", "2a", 0, 0, 0], ["Au", "2b", 0, 0, 0.5], ["In", "4d", 0, 0.5, 0.25], ["S", "8i", 0.2477, 0.2477, 0.3729]], "relaxed_in": "r²SCAN+rVV10", "starting_structure": "a calculated one from the Alexandria database"}, "ground_state": {"method": "r²SCAN+rVV10", "program": "dft", "energy_above_hull_meV_per_atom": 94, "magnetic_order": "none"}, "notes_on_the_results": {"notes": ["In so narrow a gap the coupling may have inverted the bands, which this calculation doesn't check.", "r²SCAN's gap with the coupling, 0.09 eV, is well under HSE06's with spin–orbit coupling, 0.69, which can make the spin splittings many times too large.", "Without the coupling, neither edge is a threefold level that lies clear of the other bands, so no split-off energy is given.", "Spins at the valence edge: the band's two branches lie 1.8 meV apart. The edge lies 0.003 Å⁻¹ from Γ, where time reversal makes them meet, and under 1 meV higher than the band there. Near Γ they part by 2αk, with a linear coefficient α of 0.28 eV Å across [0 0 1] and next to nothing along it. The two branches carry next to no spin.", "Spins at the conduction edge: the band's two branches lie 21 meV apart. The edge lies 0.007 Å⁻¹ from Γ, where time reversal makes them meet, and 5.1 meV lower than the band there. Near Γ they part by 2αk, with a linear coefficient α of 1.50 eV Å across [0 0 1] and next to nothing along it. The spins turn the opposite way to k as k goes round the point, in Dresselhaus's pattern. Their component along any one axis makes up at most 50% of their squared length, with each direction of k weighted by its splitting squared. Rashba's pattern makes up 0% of the spins' squared length, with the same weights."]}, "run_times": {"this_property": ["r²SCAN single point, 2 runs (8 atoms): 9 s (75 k-points) and 13 s (200 k-points) on 4 vCPUs (AMD EPYC).", "r²SCAN single point with band energies, 3 runs (8 atoms, 147 k-points): from 11 s (bands at 3 k-points) to 20 s (bands at 70 k-points) on 4 vCPUs (AMD EPYC), summing to 42 s.", "r²SCAN+SOC single point with band energies (8 atoms, 75 k-points, with a search for the band edges over many further k-points): 45 s on 16 vCPUs (AMD EPYC).", "Together these used 16 vCPU-minutes."]}}